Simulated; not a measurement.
{"formula": "C6H13FO5", "space_group": "P2_1", "property": "orbital make-up of the electronic states", "method": {"name": "r²SCAN+rVV10, with Löwdin's projections of the states", "program": "our DFT code", "known_error": "In our tests on 61 crystals, our DFT code and VASP agreed within 0.05 eV on a centre and 1 point on a share nine times in ten, but another choice of orbitals often changes a share by 10 to 60% of itself, and typically moves a centre by 0.1 eV, or by 0.3 for an early metal's d and 0.7 for a metal's p."}, "notes": ["Our DFT code projects the states on free atoms' orbitals, made orthogonal by Löwdin's method, and our own script averages over energy, so counts and shares are approximate.", "A shell's centre is the mean energy of the middle 80% of its filled states, over all its element's atoms, and its marks are the means around their 10% and 90% points. Its count includes its share of the bonds, so a formally empty shell has one too.", "What a shell has below the lowest energy that is counted, as in the 2s bands of N, O and F, is left out, so its count can be short.", "Energies are from the valence-band top, and states are counted down to −12 eV. A shell may have gaps between its marks, so its centre is a mean and needn't be a level. Weight in a distant band can pull a mark far out, and the centre too.", "The shares of the highest filled and the lowest empty state are means over any states that are degenerate with them. Those within 0.3 eV can differ, since a flatter band nearby can outweigh that state.", "The rest of the states lies in shells that aren't named, such as most elements' outer s, or in no orbital, as between the atoms.", "The remaining notes are on the crystal's structure and ground state.", "In a crystal of molecules, the gap in r²SCAN+rVV10 was typically 35 to 45% narrower than by G₀W₀ in our tests."], "values": {"filled_shells": {"C 2p": {"electrons_per_atom": 2.6, "centre_eV": -5.17, "lower_mark_eV": -8.4, "upper_mark_eV": -1.4}, "H 1s": {"electrons_per_atom": 0.6, "centre_eV": -5.37, "lower_mark_eV": -9.6, "upper_mark_eV": -1.7}, "O 2p": {"electrons_per_atom": 4.8, "centre_eV": -3.61, "lower_mark_eV": -8.2, "upper_mark_eV": -0.6}, "F 2p": {"electrons_per_atom": 5.3, "centre_eV": -4.85, "lower_mark_eV": -7.6, "upper_mark_eV": -2.4}}, "shares_within_0.3_eV_of_the_valence_band_top_percent": {"O 2p": 65, "C 2p": 28, "H 1s": 3, "F 2p": 1, "the rest": 3}, "shares_within_0.3_eV_of_the_conduction_band_bottom_percent": {"H 1s": 33, "C 2p": 32, "O 2p": 3, "F 2p": 2, "the rest": 30}, "shares_of_the_highest_filled_state_percent": {"O 2p": 63, "C 2p": 27, "H 1s": 5, "F 2p": 1, "the rest": 3}, "shares_of_the_lowest_empty_state_percent": {"H 1s": 34, "C 2p": 32, "O 2p": 3, "F 2p": 1, "the rest": 30}}, "structure": {"cell": {"a": 4.695, "b": 8.439, "c": 9.722, "beta": 103.85}, "sites": [["C", "2a", 0.0328, 0, 0.4296], ["C", "2a", 0.1589, 0.0239, 0.3026], ["C", "2a", 0.1592, 0.9606, 0.6954], ["C", "2a", 0.2783, 0.9697, 0.5625], ["C", "2a", 0.2859, 0.9061, 0.9592], ["C", "2a", 0.4026, 0.9279, 0.8277], ["H", "2a", 0.0002, 0.863, 0.6824], ["H", "2a", 0.087, 0.6069, 0.5541], ["H", "2a", 0.1382, 0.5878, 0.2405], ["H", "2a", 0.0929, 0.2806, 0.6317], ["H", "2a", 0.1045, 0.8217, 0.9384], ["H", "2a", 0.2046, 0.0191, 0.9901], ["H", "2a", 0.2508, 0.9155, 0.2697], ["H", "2a", 0.3237, 0.1178, 0.3208], ["H", "2a", 0.3455, 0.4209, 0.8919], ["H", "2a", 0.4336, 0.0694, 0.575], ["H", "2a", 0.4283, 0.3434, 0.5028], ["H", "2a", 0.4698, 0.6515, 0.1284], ["H", "2a", 0.4844, 0.3192, 0.1897], ["O", "2a", 0.0176, 0.1069, 0.7085], ["O", "2a", 0.1771, 0.375, 0.5968], ["O", "2a", 0.3815, 0.5505, 0.1479], ["O", "2a", 0.4228, 0.8247, 0.5515], ["O", "2a", 0.495, 0.3419, 0.9268], ["F", "2a", 0.0704, 0.5725, 0.8137]], "relaxed_in": "r²SCAN+rVV10", "starting_structure": "a measured one from the Crystallography Open Database"}, "ground_state": {"method": "r²SCAN+rVV10", "program": "our DFT code", "energy_above_hull_meV_per_atom": 197, "magnetic_order": "none"}, "notes_on_the_results": {"notes": ["The remaining notes are on the crystal's structure and ground state.", "Its volume ends 5% smaller than in the measured structure from which it began. The calculation leaves out thermal and zero-point expansion."]}, "run_times": {"this_property": ["Our DFT code, r²SCAN+rVV10 single point with density of states (50 atoms, 54 k-points, 504-point k-mesh for the density of states): 2.8 min on 16 vCPUs (Intel Xeon)."]}}